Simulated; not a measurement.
{"formula": "C22H14Br2F4N6O2Zn", "space_group": "C2", "property": "effective masses", "method": {"name": "r²SCAN+rVV10 without spin–orbit coupling or phonons, as the bare bands' conductivity masses, averaged over each edge's carriers at 300 K", "program": "The DFT code and BoltzTraP2 26.3.1"}, "notes": ["A carrier's mass is the harmonic mean over directions.", "The distance to the next band is the least at one k-point, among the states within 0.1 eV of the edge.", "Values are capped at 50 mₑ. A heavier mass is only rough, and the interpolation's noise can make it far too light.", "Coordinates of k are in the reciprocal axes of the conventional cell.", "The remaining notes are on the crystal's structure and ground state.", "In a crystal of molecules, the gap in r²SCAN+rVV10 was typically 35 to 45% narrower than by G₀W₀ in our tests."], "values": {"electron_mass_mₑ": 8.0, "electron_masses_by_direction_mₑ": {"along a": 3.3, "along b": 16, "normal to the ab plane": "over 50"}, "electron_density_of_states_mass_mₑ": 8.7, "effective_density_of_conduction_states_at_300_K_per_cm3": 6.5e+20, "conduction_bottom_at": "Γ", "distance_to_the_next_conduction_band_eV": 0.06, "hole_mass_mₑ": 13, "hole_masses_by_direction_mₑ": {"along b": 5.1, "at 2° from a": 28, "at 2° from the normal to the ab plane": "over 50"}, "hole_density_of_states_mass_mₑ": 12, "effective_density_of_valence_states_at_300_K_per_cm3": 1.1e+21, "valence_top_at": "near k = (0.28, 0.4, 0.22)", "distance_to_the_next_valence_band_eV": 0.01}, "structure": {"cell": {"a": 13.254, "b": 5.301, "c": 16.362, "beta": 98.96}, "sites": [["Zn", "2a", 0, -0.0304, 0], ["C", "4c", 0.0836, 0.4853, 0.8238], ["C", "4c", 0.0904, 0.4874, 0.1999], ["C", "4c", 0.0934, 0.3012, 0.1407], ["C", "4c", 0.0823, 0.2936, 0.8818], ["C", "4c", 0.1092, 0.6379, 0.5995], ["C", "4c", 0.1549, 0.8329, 0.5626], ["C", "4c", 0.163, 0.4486, 0.6455], ["C", "4c", 0.1869, 0.6035, 0.2443], ["C", "4c", 0.1843, 0.1541, 0.3812], ["C", "4c", 0.2304, 0.9586, 0.3429], ["C", "4c", 0.2389, 0.3386, 0.4279], ["O", "4c", 0.2281, 0.0357, 0.7667], ["N", "4c", 0.0059, 0.2058, 0.1003], ["N", "4c", -0.002, 0.5808, 0.7834], ["N", "4c", 0.1653, 0.7919, 0.2956], ["H", "4c", 0.0891, 0.8156, 0.2957], ["H", "4c", 0.1086, 0.9751, 0.5271], ["H", "4c", 0.124, 0.2989, 0.6727], ["H", "4c", 0.155, 0.5645, 0.8114], ["H", "4c", 0.1645, 0.2316, 0.1244], ["H", "4c", 0.1521, 0.2124, 0.9143], ["H", "4c", 0.1986, 0.4854, 0.4556], ["Br", "4c", 0.156, 0.7592, 0.0164], ["F", "4c", 0.0063, 0.6312, 0.5899], ["F", "4c", 0.0809, 0.1579, 0.3705]], "relaxed_in": "r²SCAN+rVV10", "starting_structure": "a measured one from the Crystallography Open Database"}, "ground_state": {"method": "r²SCAN+rVV10", "program": "dft", "energy_above_hull_meV_per_atom": 294, "magnetic_order": "none"}, "notes_on_the_results": {"notes": ["Electrons, whose edge lies at Γ: 3.34 mₑ along a, 16.5 along b and 78 normal to the ab plane, with a harmonic mean of 8.05. Their density-of-states mass, with all bands and valleys, is 8.75 mₑ. At the edge's own wavevector, the next band lies 0.09 eV higher. Among the states within 0.1 eV of the edge, that vertical distance falls to about 0.06 eV.", "Holes, whose edge lies at a point near k = (0.28, 0.4, 0.22): 5.09 mₑ along b, 28.0 at 2° from a and 190 at 2° from the normal to the ab plane, with a harmonic mean of 12.6. Their density-of-states mass, with all bands and valleys, is 12.1 mₑ. At the edge's own wavevector, the next band lies 0.12 eV lower. Among the states within 0.1 eV of the edge, that vertical distance falls to about 0.01 eV.", "The remaining notes are on the crystal's structure and ground state.", "Its volume ends 9% smaller than in the measured structure from which it began. The calculation leaves out thermal and zero-point expansion."], "on_the_method": {"known_error": "We have no test on crystals of molecules or on bands as narrow as its electrons' and holes', whose masses depend strongly on the functional, and whose real carriers often hop as small polarons."}}, "run_times": {"this_property": ["r²SCAN+rVV10 single point with band energies, 5 runs (51 atoms, 25 k-points): from 12 s (bands at 36 k-points) to 5.0 min (bands at 320 k-points) on 16 vCPUs, summing to 8.0 min.", "BoltzTraP2, band interpolation and Boltzmann transport (51 atoms, 7 bands, 229 irreducible k-points): 6 s on 4 vCPUs (AMD EPYC).", "Together these used 2.1 vCPU-hours."]}}